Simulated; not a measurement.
{"formula": "Sc4Hf3ZrN8", "space_group": "R-3m", "property": "band gap", "method": {"name": "HSE06, without phonons or spin–orbit coupling", "program": "dft", "known_error": "In our tests HSE06 closed several narrow gaps, of up to 0.3 eV, and an optical one of 0.75 eV. A zero can also be false where the real crystal has a lower symmetry."}, "notes": ["The calculation keeps the crystal's symmetry, so it could miss a gap that needs orbitals or charges to order, or atoms to pair."], "values": {"band_gap_eV": 0.0}, "structure": {"cell": {"a": 6.388, "c": 15.654}, "sites": [["Sc", "3a", 0, 0, 0], ["Sc", "9e", 0.5, 0, 0], ["Hf", "9d", 0.5, 0, 0.5], ["Zr", "3b", 0, 0, 0.5], ["N", "6c", 0, 0, 0.2483], ["N", "18h", 0.1651, 0.8349, 0.0844]], "relaxed_in": "r²SCAN", "starting_structure": "a calculated one from the Alexandria database"}, "ground_state": {"method": "r²SCAN", "program": "dft", "energy_above_hull_meV_per_atom": 9, "band_gap_eV": 0.0, "band_gap_with_spin_orbit_eV": 0.0, "magnetic_order": "none"}, "run_times": {"this_property": ["HSE06 single point with band energies (16 atoms, 108 k-points, bands at 10 k-points): 50 s on 16 vCPUs (AMD EPYC)."]}}